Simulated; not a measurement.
{"formula": "InAlS3", "space_group": "Cmc2_1", "property": "lattice thermal conductivity", "of": {"temperature_K": 600}, "method": {"name": "the phonons' Boltzmann equation with three-phonon, four-phonon and isotope scattering, and wave-like tunnelling between branches, on forces from r²SCAN+rVV10", "program": "The DFT code, phono3py 4.13 and FourPhonon 1.3, with our own scripts for the force constants", "known_error": "In our test of r²SCAN+rVV10 near 300 K on 14 crystals of layers or chains, and none of molecules, it was typically a factor of 1.4 from the measured value, and mostly too high."}, "notes": ["The crystal is taken as perfectly ordered, and any mixing of its elements on one kind of site, as in a solid solution, would usually lower the conductivity, and greatly if their masses differ widely.", "The conductivity is a mean over directions, for the perfect lattice as it is at 0 K, whether or not that survives to this temperature.", "The force constants were fitted to the forces in 142 randomly displaced supercells, with Born charges found by perturbation theory with r²SCAN.", "Across weak bonds the value is the least sure: in three layered crystals, other random supercells moved it by 11 to 24%, and the ratio of the best direction to the worst by up to 37%.", "The strongest bonds set the cubic forces' share, which says little of a loosely held atom.", "The carriers' medians are weighted by the heat that each mode carries, and that of the free path needn't be the product of the other two. These medians follow whichever modes still carry the heat, so more scattering can raise them.", "The carriers' speed along a direction is only its part that way, and the figures that name no direction are of the mean.", "Branches are counted from the lowest at each wavevector.", "The phonons' mesh has 918 wavevectors, and a listed mode's share of the heat is that of all its equivalent wavevectors together. The modes nearest Γ also stand for the longer waves that the mesh misses, so their shares, and those of the lowest frequencies, depend on the mesh.", "Tunnelling between branches is in the conductivity, and is left out of the shares of the heat and of the medians.", "An element's sites are numbered in the order in which the structure lists them.", "Wavevectors q are in the reciprocal axes of the conventional cell. After ≡ comes the shortest equivalent one.", "The remaining notes are on the crystal's structure and ground state.", "The gap in r²SCAN+rVV10 is typically 20 to 30% too narrow, by our tests."], "caution": "Some of these results are doubtful; see the notes after them.", "structure": {"cell": {"a": 3.763, "b": 19.274, "c": 6.139}, "sites": [["In", "4a", 0, 0.1665, 0], ["Al", "4a", 0, 0.3857, 0.0603], ["S", "4a", 0, 0.065, 0.7016], ["S", "4a", 0, 0.2808, 0.2391], ["S", "4a", 0, 0.3949, 0.6996]], "relaxed_in": "r²SCAN+rVV10", "starting_structure": "a calculated one from the Alexandria database"}, "values": {"conductivity_W_per_m_K": 2.7, "conductivity_by_axis_W_per_m_K": {"a": 3.9, "b": 0.74, "c": 3.4}, "isotopically_pure_conductivity_W_per_m_K": 2.7, "conductivity_in_100_nm_grains_W_per_m_K": 1.8, "conductivity_by_axis_within_one_100_nm_grain_W_per_m_K": {"a": 2.8, "b": 0.43, "c": 2.1}, "frequency_below_which_heat_is_carried_in_100_nm_grains_cm-1": {"50%": 50, "90%": 168}, "percent_of_heat_by_the_lowest_three_branches_in_100_nm_grains": 66, "lattice_thermal_diffusivity_mm2_per_s": 1.5, "isochoric_heat_capacity_MJ_per_m3_K": 1.8, "heat_carriers": {"median_free_path_nm": 41, "median_speed_km_per_s": 2.6, "median_lifetime_ps": 14, "percent_of_heat_capacity_that_carries_half_the_heat": 0.56}, "heat_carriers_along_the_best_direction": {"median_speed_km_per_s": 2.2, "median_lifetime_ps": 9.8, "percent_of_heat_capacity_that_carries_half_the_heat": 0.53}, "heat_carriers_along_the_worst_direction": {"median_speed_km_per_s": 1.7, "median_lifetime_ps": 38, "percent_of_heat_capacity_that_carries_half_the_heat": 0.05}, "frequency_below_which_heat_is_carried_cm-1": {"50%": 38, "90%": 142}, "percent_of_heat_by_frequency_cm-1": {"0 to 25": 20, "25 to 50": 45, "50 to 75": 17, "75 to 100": 3, "100 to 125": 2, "125 to 150": 4, "150 to 175": 3, "175 to 200": 1, "200 to 225": 1, "over 225": 5}, "percent_of_heat_by_branch": {"1": 22, "2": 27, "3": 28, "4": 6, "5": 2, "6": 1, "7 to 30": 14}, "modes_that_carry_the_most_heat": [{"branch": 3, "at": "q = (0, 1/3, 1/9)", "equivalent_wavevectors": 4, "frequency_cm-1": 35, "speed_km_per_s": 5.4, "lifetime_ps": 30, "percent_of_heat": 4.6}, {"branch": 3, "at": "q = (0, 0, 1/9)", "equivalent_wavevectors": 2, "frequency_cm-1": 35, "speed_km_per_s": 5.6, "lifetime_ps": 38, "percent_of_heat": 3.8}, {"branch": 3, "at": "q = (1/17, 1/3, 0)", "equivalent_wavevectors": 4, "frequency_cm-1": 33, "speed_km_per_s": 4.8, "lifetime_ps": 25, "percent_of_heat": 2.9}, {"branch": 3, "at": "q = (1/17, 0, 0)", "equivalent_wavevectors": 2, "frequency_cm-1": 30, "speed_km_per_s": 5.5, "lifetime_ps": 30, "percent_of_heat": 2.4}, {"branch": 2, "at": "q = (1/17, 1/3, 1/9)", "equivalent_wavevectors": 8, "frequency_cm-1": 30, "speed_km_per_s": 3.2, "lifetime_ps": 24, "percent_of_heat": 2.3}, {"branch": 2, "at": "q = (1/17, 0, 0)", "equivalent_wavevectors": 2, "frequency_cm-1": 15, "speed_km_per_s": 3.0, "lifetime_ps": 94, "percent_of_heat": 2.2}, {"branch": 3, "at": "q = (1/17, 1/3, 1/9)", "equivalent_wavevectors": 8, "frequency_cm-1": 43, "speed_km_per_s": 4.5, "lifetime_ps": 12, "percent_of_heat": 2.2}, {"branch": 1, "at": "q = (1/17, 1/3, 0)", "equivalent_wavevectors": 4, "frequency_cm-1": 16, "speed_km_per_s": 2.7, "lifetime_ps": 57, "percent_of_heat": 2.1}], "heat_capacity_weighted_anharmonic_linewidth_percent_of_frequency": 4.2, "cubic_forces_at_classical_thermal_displacements_percent_of_harmonic": 25, "four_phonon_percent_of_heat_carrying_phonons_scattering": 11, "tunnelling_percent_of_conductivity": 6}, "ground_state": {"method": "r²SCAN+rVV10", "program": "dft", "energy_above_hull_meV_per_atom": 3, "magnetic_order": "none"}, "notes_on_the_results": {"notes": ["The conductivity would be 12% higher without four-phonon scattering, and 2% lower in the relaxation-time approximation.", "Our own correction for the longest sound waves, which phono3py's mesh samples poorly, gives 14% of the conductivity.", "The grains' walls are taken to scatter every phonon. The conductivity in grains includes 0.17 W/(m K) of tunnelling, which was calculated again with the walls' scattering added to the modes' widths. The values by axis within one grain include tunnelling.", "Tunnelling isn't calculated again for the mean values without four-phonon scattering and with one isotope of each element, but is held at 0.17 W/(m K).", "By the fitted force constants, the lowest optical mode at Γ is 46 cm⁻¹, moving the atoms mostly along a, with 64% of its kinetic energy on In and 29% on S (14% on S3); and the lowest mode of the waves that double the cell, at the zone-boundary point q = (1, 0, 0) ≡ (0, 1, 0), is 13 cm⁻¹, moving the atoms mostly along c, with 49% of its kinetic energy on In, 40% on S (14% on S2 and 13% on S3) and 11% on Al. Under 40 cm⁻¹ the fit can be off by tens of cm⁻¹, and can hide a weak instability. A mode can be low because its atoms are heavy, so these shares needn't show which atom is held most loosely.", "At 600 K its phonons are strongly damped. Heat then also shifts their frequencies, which is left out, and can change the value by a third or more.", "In its harmonic spectrum, by frozen waves, a mode at Γ or on the zone's boundary is too soft, beside the calculation's noise, to be sure of its frequency or that it's real."]}, "run_times": {"this_property": ["Drawing of randomly displaced supercells: 2 s on 4 vCPUs (AMD EPYC).", "r²SCAN+rVV10 single point, 146 runs: from 5 s (30 atoms, 12 k-points) to 19 s (50 atoms, 24 k-points) on 16 vCPUs (AMD EPYC), summing to 23 min.", "r²SCAN DFPT permittivity and Born charges with their ground state (10 atoms, 60 k-points, further k-points of its own for the field's response): 11 s on 16 vCPUs (AMD EPYC).", "phono3py and FourPhonon, phonon Boltzmann transport with three-phonon scattering and randomly sampled four-phonon processes, after a fit of force constants to given forces (10 atoms, 918 three-phonon q-points): 3.9 min on 16 vCPUs (AMD EPYC).", "Together these used 7.2 vCPU-hours."]}}